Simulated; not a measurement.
{"formula": "Pt2InGe", "space_group": "Pbcm", "property": "electric field gradients and quadrupole couplings", "method": {"name": "r²SCAN", "program": "dft", "known_error": "These runs use's own PAW data, which differ from the ground state's."}, "notes": ["The gradients are for atoms at rest. Vzz is the tensor's principal value of largest size. A coupling is the size of eQVzz/h, for the isotope's tabulated quadrupole moment Q (Stone, IAEA, INDC(NDS)-0833, 2021). A site's number counts its element's sites in the structure's order.", "Spin–orbit coupling is left out, which can move the gradients at and beside Pt and In. In our tests it moved some heavy elements' by next to nothing, and Bi's in Bi₂Se₃ by over half."], "caution": "Some of these results are doubtful; see the notes after them.", "values": {"sites": {"Pt1": {"Vzz_1e21_V_per_m2": -20.7, "asymmetry": 0.41, "Vzz_axis": "along c (towards a neighbouring Pt)"}, "Pt2": {"Vzz_1e21_V_per_m2": -27.3, "asymmetry": 0.04, "Vzz_axis": "along c (towards a neighbouring Pt)"}, "In": {"Vzz_1e21_V_per_m2": -8.29, "asymmetry": 0.79, "isotope": "115In", "quadrupole_coupling_size_MHz": 155, "highest_NQR_line_MHz": 24.4}, "Ge": {"Vzz_1e21_V_per_m2": -6.32, "asymmetry": 0.71, "isotope": "73Ge", "quadrupole_coupling_size_MHz": 30.0, "highest_NQR_line_MHz": 4.78}}}, "structure": {"cell": {"a": 7.671, "b": 7.006, "c": 5.485}, "sites": [["Pt", "4c", 0.0986, 0.25, 0], ["Pt", "4c", 0.663, 0.25, 0], ["In", "4d", 0.3831, 0.0914, 0.25], ["Ge", "4d", 0.1238, 0.5575, 0.25]], "relaxed_in": "r²SCAN", "starting_structure": "a calculated one from the Alexandria database"}, "ground_state": {"method": "r²SCAN", "program": "dft", "energy_above_hull_meV_per_atom": 1, "magnetic_order": "none"}, "notes_on_the_results": {"notes": ["By Löwdin's projections in the DFT code, Pt1's d orbitals hold 8.98 electrons, and dxy + dx²−y² − (dxz + dyz)/2 − dz² is +0.10, with z along the axis of Vzz; Pt2's d orbitals hold 9.03 electrons, and dxy + dx²−y² − (dxz + dyz)/2 − dz² is +0.10, with z along the axis of Vzz. These counts move charge from anions to cations, so they compare only between sites with like neighbours, and to about 0.03 electron. A positive imbalance makes Vzz more positive, but uneven p orbitals, which aren't counted, often outweigh it.", "The gradient at Pt1 and Pt2 is what is left of large parts that cancel.", "At In and Ge, a coarser mesh of k-points may change the gradient by up to a quarter, or by 0.04 × 10²¹ V/m² where it is small.", "We haven't compared a gradient at Pt1 and Pt2 with measurement, so the known error doesn't cover it."]}, "run_times": {"this_property": ["r²SCAN single point with electric field gradients (16 atoms, 630 k-points): 79 s on 4 vCPUs (Intel Xeon).", "r²SCAN single point with electric field gradients on a coarser k-mesh as a check (16 atoms, 300 k-points): 55 s on 4 vCPUs (Intel Xeon).", "r²SCAN single point (16 atoms, 300 k-points): 34 s on 16 vCPUs (Intel Xeon).", "Together these used 18 vCPU-minutes."]}}